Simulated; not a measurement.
{"formula": "YMnSi", "space_group": "Pnma", "property": "magnetocrystalline anisotropy and orbital moments", "method": {"name": "r²SCAN with spin–orbit coupling, in the projected form, by second variation, summed by tetrahedra, without the spins' canting", "program": "dft", "known_error": "On 20 ferromagnetic metals in our tests, given their measured structures and orders, it had the measured easy direction for 16 and the anisotropy constant within a factor of two for 10, but another order can reverse its sign. r²SCAN has no unique form for spins that can tilt. On 60 random magnets with small cells, in the DFT code but with smearing, older PAW data and coarser k-meshes, the spin–orbit part in its multicollinear form, which we trust less, differed from the projected form's by a median of 21%, and had the other sign for 6."}, "notes": ["In the calculated order, spins are opposed in all of the Mn–Mn pairs at 3.05 Å and in none at 4.12 Å. The real crystal's pattern can be another.", "The anisotropy is for 0 K, and includes the dipolar energy. We haven't tested the orbital moments against measurements.", "The remaining notes are on the crystal's structure and ground state.", "A non-collinear magnetic order, of which none was calculated, may be lower.", "r²SCAN can give a metal moments that are too large, or that the real one lacks, and can choose the wrong order.", "r²SCAN's large moments on Mn made several metals' volumes over 5% too large in our tests."], "caution": "Some of these results are doubtful; see the notes after them.", "structure": {"cell": {"a": 6.983, "b": 4.123, "c": 7.997}, "sites": [["Y", "4c", 0.018, 0.25, 0.1836], ["Mn", "4c", 0.1445, 0.25, 0.5619], ["Si", "4c", 0.2795, 0.25, 0.8864]], "relaxed_in": "r²SCAN", "starting_structure": "a calculated one from the Materials Cloud three-dimensional crystals database, as copied in the data set Massive Atomic Diversity"}, "values": {"anisotropy_constant_MJ_per_m3": 0.07, "anisotropy_energy_meV_per_magnetic_atom": 0.025, "easy_axis": "c", "hard_axis": "b", "direction_is_clear_of_the_k_point_error": true, "orbital_moments_μB": {"spins along c": {"Y": -0.003, "Mn": 0.007}, "spins along a": {"Y": 0.001, "Mn": 0.014}}}, "ground_state": {"method": "r²SCAN", "program": "dft", "energy_above_hull_meV_per_atom": 16, "magnetic_order": "antiferromagnetic"}, "notes_on_the_results": {"notes": ["Spin–orbit coupling is added to the collinear state by second variation. In r²SCAN the spin moments within atomic spheres are Y ±0.05, Mn ±3.66 μB.", "The easiest direction is c. Spins along a cost 0.0251 meV per magnetic atom more, and along b, the hardest, 0.1601. The barrier between the first two is K = 0.070 MJ/m³, to within about 0.026 from the k-points and how they are summed.", "In meV per magnetic atom, the energy along a less that along c is made of +0.0088 from spin–orbit coupling in second variation with smearing, +0.0063 from removing the smearing and +0.0100 from the dipolar fields between the atoms (without a sample's shape). Half the change in each element's spin–orbit energy is Y +0.0277, Mn −0.0180, Si −0.0014. That splits what two elements cause together equally between them, and would add up to the first part if second order were exact. The shares leave out what removing the smearing adds, so they are at best a rough guide to which element causes the anisotropy.", "Orbital moments are means over a site's atoms, projected on orthogonalised (Löwdin) atomic orbitals, in second variation, and positive where parallel to the atom's spin.", "The elements' parts nearly cancel, so second variation may be far off a self-consistent result.", "The dipolar part is summed over the spin density of the run without spin–orbit coupling. It leaves out each atom's field on itself, taking an atom to be all the points that lie nearest to it. With touching spheres as the atoms, it would be +0.0082 meV per magnetic atom, in place of +0.0100.", "In its projected form, r²SCAN sees the spin density only along the direction that is being tested, so a tilt of the spins away from that direction has no exchange field. Symmetry lets the spins cant when they lie along some of these directions. The projected form leaves out the energy of that canting, which can exceed the whole anisotropy, and reverse its sign.", "The finest k-mesh has 2,000 points. The directions' energies are summed on it by tetrahedra, which have no smearing but converge more slowly with the k-mesh. The density, the spin and orbital moments and the elements' shares have a Gaussian smearing of 0.1 eV. The PAW data and the cutoff, of 528 eV, are the defaults of the DFT code.", "The remaining notes are on the crystal's structure and ground state.", "The crystal lies 16 meV per atom above another structure of this formula, one from the Materials Project in space group P4/nmm."]}, "run_times": {"this_property": ["r²SCAN single point (12 atoms, 250 k-points, spin-polarised): 80 s on 4 vCPUs (Intel Xeon).", "NumPy and SciPy, dipolar sum over the spin density: 9 s on 4 vCPUs (Intel Xeon).", "r²SCAN single point with force-theorem magnetic anisotropy, continued from the converged state (12 atoms, 250 k-points, 2,000-point k-mesh for the non-self-consistent bands, spin-polarised): 11 min on 4 vCPUs (Intel Xeon).", "Together these used 49 vCPU-minutes."]}}